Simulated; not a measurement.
{"formula": "Pb(OH)Cl", "space_group": "C2/m", "property": "Seebeck coefficient against doping and temperature", "of": {"carriers": "holes"}, "method": {"name": "Boltzmann equation at a constant relaxation time, on HSE06's bands with spin–orbit coupling, as our own script fitted them to its levels and r²SCAN's", "program": "The DFT code and BoltzTraP2 26.3.1", "known_error": "In our only tests with gaps over 1 eV in r²SCAN, on three oxides and TiCoSb, whose gaps reach 2.2 eV, it fell short of all 14 measured coefficients, typically by a third."}, "notes": ["BoltzTraP2 interpolated the bands from 341 k-points that symmetry leaves distinct, and misses further points near the edges by about 1 meV.", "Each mass is that of one parabolic band with as many holes and the same conductivity or Seebeck coefficient.", "The values without an axis are for grains of all orientations side by side. In so low a symmetry the axes are the conductivity's principal ones, which are found anew at each doping and temperature.", "While one sign of carrier conducts, the coefficient depends on how the relaxation time changes with energy, and not on its length. The second set of values has scattering in proportion to the density of states, which in doped crystals missed measurements by more, nearly always falling short, and sometimes had the wrong sign.", "The highest power factor is sought among the dopings of 10¹⁷ to 10²¹ per cm³ that give the coefficient the carriers' own sign, and leave the Fermi level within 0.5 eV of the gap.", "Doping only moves the Fermi level in the static crystal's bands, which is crude at 10²¹ per cm³. Phonon drag and polarons are left out, and whether the crystal can be so doped or so heated isn't calculated.", "The remaining notes are on the crystal's structure and ground state.", "The gap in r²SCAN+rVV10 is typically 20 to 30% too narrow, by our tests.", "With spin–orbit coupling a gap in r²SCAN+rVV10 is usually too narrow, so it needn't be nearer the real one than the gap without."], "values": {"net_doping_per_cm3": [1e+18, 1e+19, 1e+20, 1e+21], "seebeck_coefficient_microvolt_per_K": {"300 K": [586, 388, 194, 50], "600 K": [662, 464, 268, 92], "900 K": [707, 509, 312, 128]}, "seebeck_coefficient_with_scattering_by_density_of_states_microvolt_per_K": {"300 K": [552, 355, 162, 27], "600 K": [623, 425, 229, 61], "900 K": [667, 468, 272, 89]}, "seebeck_coefficient_by_axis_microvolt_per_K": {"best conducting": {"300 K": [582, 384, 191, 49], "600 K": [658, 460, 264, 88], "900 K": [702, 504, 307, 121]}, "second": {"300 K": [612, 414, 221, 73], "600 K": [699, 501, 304, 124], "900 K": [744, 546, 348, 158]}, "third": {"300 K": [596, 397, 198, -12], "600 K": [638, 440, 240, 44], "900 K": [686, 487, 290, 126]}}, "conductivity_over_relaxation_time_1e18_per_ohm_m_s": {"300 K": [0.027, 0.27, 2.6, 20], "600 K": [0.023, 0.23, 2.2, 18], "900 K": [0.019, 0.19, 1.9, 16]}, "conductivity_over_relaxation_time_by_axis_1e18_per_ohm_m_s": {"best conducting": {"300 K": [0.067, 0.66, 6.4, 47], "600 K": [0.056, 0.55, 5.4, 42], "900 K": [0.046, 0.46, 4.5, 37]}, "second": {"300 K": [0.0075, 0.076, 0.78, 9.0], "600 K": [0.0084, 0.084, 0.85, 9.0], "900 K": [0.0085, 0.085, 0.86, 8.6]}, "third": {"300 K": [0.0055, 0.055, 0.56, 2.9], "600 K": [0.0045, 0.045, 0.43, 2.4], "900 K": [0.0034, 0.034, 0.32, 2.2]}}, "fermi_level_below_the_valence_band_top_eV": {"300 K": [-0.12, -0.06, 0.01, 0.15], "600 K": [-0.29, -0.17, -0.04, 0.14], "900 K": [-0.48, -0.3, -0.12, 0.11]}, "conductivity_mass_in_electron_masses": {"300 K": [1.1, 1.1, 1.1, 1.4], "600 K": [1.2, 1.2, 1.3, 1.6], "900 K": [1.4, 1.5, 1.5, 1.8]}, "seebeck_mass_in_electron_masses": {"300 K": [2.0, 2.0, 2.0, 1.7], "600 K": [1.8, 1.8, 1.8, 1.6], "900 K": [1.7, 1.7, 1.7, 1.6]}, "highest_power_factor_over_relaxation_time_1e10_W_per_m_K2_s": {"300 K": 10, "600 K": 20, "900 K": 28}, "doping_at_that_power_factor_per_cm3": {"300 K": 2e+20, "600 K": 3e+20, "900 K": 5e+20}, "seebeck_coefficient_at_that_power_factor_microvolt_per_K": {"300 K": 162, "600 K": 168, "900 K": 174}, "gap_of_these_bands_eV": 3.48}, "structure": {"cell": {"a": 10.811, "b": 3.996, "c": 7.202, "beta": 117.46}, "sites": [["Pb", "4i", 0.1716, 0, 0.2379], ["O", "4i", 0.2002, 0, 0.5875], ["H", "4i", 0.1177, 0, 0.6078], ["Cl", "4i", 0.4334, 0, 0.1928]], "relaxed_in": "r²SCAN+rVV10", "starting_structure": "a measured one from the Crystallography Open Database"}, "ground_state": {"method": "r²SCAN+rVV10", "program": "dft", "energy_above_hull_meV_per_atom": 0, "magnetic_order": "none"}, "notes_on_the_results": {"notes": ["The bands are r²SCAN's, corrected by a fit to HSE06's own levels at 61 k-points. Near the edges the fit misses a point that is left out of it by about 1 meV, on average.", "The bands have a gap of 3.48 eV, against a gap of 2.99 eV in r²SCAN with spin–orbit coupling.", "Within 0.3 eV of their top, the valence bands have maxima at the zone-boundary point k = (1, 0, −0.5) (one valley). Here k is in the reciprocal axes of the conventional cell. Valleys with a barrier of under 15 meV between them count as one."]}, "run_times": {"this_property": ["r²SCAN single point, 2 runs (8 atoms): 6 s (72 k-points) and 9 s (288 k-points) on 4 vCPUs (AMD EPYC).", "r²SCAN single point with band energies, 3 runs (8 atoms, 72 k-points): from 7 s (bands at 29 k-points) to 11 s (bands at 150 k-points) on 4 vCPUs (AMD EPYC), summing to 25 s.", "r²SCAN+SOC single point with band energies, 6 runs (8 atoms, 72 k-points): from 7 s (bands at 11 k-points) to 23 s (bands at 85 k-points) on 16 vCPUs (Intel Xeon), summing to 92 s.", "Gaussian-process model of a hybrid's correction to the bands, 3 runs: 1 to 2 s each on 4 vCPUs (AMD EPYC), summing to 4 s.", "HSE06+SOC single point with band energies, 2 runs (8 atoms, 36 k-points, light settings): 55 s (bands at 20 k-points) and 80 s (bands at 28 k-points) on 16 vCPUs (Intel Xeon).", "BoltzTraP2, band interpolation and Boltzmann transport (8 atoms, 4 bands, 341 irreducible k-points): 4 s on 4 vCPUs (AMD EPYC).", "BoltzTraP2, band interpolation and search for valleys (8 atoms, 4 bands, 341 irreducible k-points): 3 s on 4 vCPUs (AMD EPYC).", "Together these used 64 vCPU-minutes."]}}